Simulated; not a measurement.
{"formula": "Ga2AlAsTe3", "space_group": "Cm", "property": "lattice thermal conductivity", "of": {"temperature_K": 600}, "method": {"name": "the phonons' Boltzmann equation with three-phonon, four-phonon and isotope scattering, and wave-like tunnelling between branches, on forces from r²SCAN+rVV10", "program": "The DFT code, phono3py 4.13 and FourPhonon 1.3, with our own scripts for the force constants", "known_error": "In our test of r²SCAN near 300 K on 44 crystals that are bonded in three dimensions, it lay typically 13% above single crystals' measured values and 50% above polycrystals', and one in ten was off by a factor of 2."}, "notes": ["Ga and Al are ordered here on sites with like surroundings, over which a real sample may mix them at random. The conductivity is the ordered model's. Scattering by disorder is left out, so the disordered alloy's may be several times lower, above all where it mixes unlike masses.", "The conductivity is a mean over directions, for the perfect lattice as it is at 0 K, whether or not that survives to this temperature.", "The force constants were fitted to the forces in 206 randomly displaced supercells, with Born charges found by perturbation theory with r²SCAN.", "The strongest bonds set the cubic forces' share, which says little of a loosely held atom.", "The carriers' medians are weighted by the heat that each mode carries, and that of the free path needn't be the product of the other two. These medians follow whichever modes still carry the heat, so more scattering can raise them.", "The carriers' speed along a direction is only its part that way, and the figures that name no direction are of the mean.", "Branches are counted from the lowest at each wavevector.", "The phonons' mesh has 1,530 wavevectors, and a listed mode's share of the heat is that of all its equivalent wavevectors together. The modes nearest Γ also stand for the longer waves that the mesh misses, so their shares, and those of the lowest frequencies, depend on the mesh. The four-phonon rates are sampled at random, so the lifetime and share of a mode that is scattered mostly that way can be far off.", "Tunnelling between branches is in the conductivity, and is left out of the shares of the heat and of the medians.", "An element's sites are numbered in the order in which the structure lists them.", "Wavevectors q are in the reciprocal axes of the conventional cell.", "The values leave out spin–orbit coupling."], "caution": "The crystal's structure or ground state is in some doubt; see the notes after the results.", "values": {"conductivity_W_per_m_K": 2.7, "conductivity_by_axis_W_per_m_K": {"a": 2.2, "b": 3.9, "c": 2.0}, "principal_conductivities_W_per_m_K": [1.8, 2.3, 3.9], "isotopically_pure_conductivity_W_per_m_K": 2.7, "conductivity_in_100_nm_grains_W_per_m_K": 2.0, "conductivity_by_axis_within_one_100_nm_grain_W_per_m_K": {"a": 1.5, "b": 3.1, "c": 1.5}, "frequency_below_which_heat_is_carried_in_100_nm_grains_cm-1": {"50%": 52, "90%": 95}, "percent_of_heat_by_the_lowest_three_branches_in_100_nm_grains": 56, "lattice_thermal_diffusivity_mm2_per_s": 1.9, "isochoric_heat_capacity_MJ_per_m3_K": 1.44, "heat_carriers": {"median_free_path_nm": 18, "median_speed_km_per_s": 1.7, "median_lifetime_ps": 11, "percent_of_heat_capacity_that_carries_half_the_heat": 2.7}, "heat_carriers_along_the_best_direction": {"median_speed_km_per_s": 1.4, "median_lifetime_ps": 8.8, "percent_of_heat_capacity_that_carries_half_the_heat": 3.2}, "heat_carriers_along_the_worst_direction": {"median_speed_km_per_s": 1.1, "median_lifetime_ps": 15, "percent_of_heat_capacity_that_carries_half_the_heat": 0.68}, "frequency_below_which_heat_is_carried_cm-1": {"50%": 44, "90%": 90}, "percent_of_heat_by_frequency_cm-1": {"0 to 20": 16, "20 to 40": 28, "40 to 60": 27, "60 to 80": 15, "80 to 100": 8, "100 to 120": 2, "120 to 140": 1, "over 140": 4}, "percent_of_heat_by_branch": {"1": 25, "2": 25, "3": 15, "4": 8, "5": 6, "6": 6, "7 to 21": 16}, "modes_that_carry_the_most_heat": [{"branch": 3, "at": "q = (0, 1/17, 0)", "equivalent_wavevectors": 2, "frequency_cm-1": 20, "speed_km_per_s": 3.9, "lifetime_ps": 48, "percent_of_heat": 1.3}, {"branch": 1, "at": "q = (1/5, 0, 0)", "equivalent_wavevectors": 2, "frequency_cm-1": 9, "speed_km_per_s": 2.0, "lifetime_ps": 160, "percent_of_heat": 1.2}, {"branch": 3, "at": "q = (1/5, 0, 0)", "equivalent_wavevectors": 2, "frequency_cm-1": 21, "speed_km_per_s": 4.2, "lifetime_ps": 37, "percent_of_heat": 1.2}, {"branch": 3, "at": "q = (0, 0, 1/9)", "equivalent_wavevectors": 2, "frequency_cm-1": 20, "speed_km_per_s": 3.9, "lifetime_ps": 38, "percent_of_heat": 1.2}, {"branch": 3, "at": "q = (1/5, 1/17, 0)", "equivalent_wavevectors": 4, "frequency_cm-1": 25, "speed_km_per_s": 3.4, "lifetime_ps": 30, "percent_of_heat": 1.2}, {"branch": 1, "at": "q = (0, 1/17, 0)", "equivalent_wavevectors": 2, "frequency_cm-1": 8, "speed_km_per_s": 1.6, "lifetime_ps": 220, "percent_of_heat": 1.1}, {"branch": 2, "at": "q = (1/5, 1/17, 0)", "equivalent_wavevectors": 4, "frequency_cm-1": 19, "speed_km_per_s": 2.6, "lifetime_ps": 47, "percent_of_heat": 1.1}, {"branch": 2, "at": "q = (0, 1/17, 0)", "equivalent_wavevectors": 2, "frequency_cm-1": 12, "speed_km_per_s": 2.6, "lifetime_ps": 82, "percent_of_heat": 1.0}], "heat_capacity_weighted_anharmonic_linewidth_percent_of_frequency": 2.0, "cubic_forces_at_classical_thermal_displacements_percent_of_harmonic": 25, "four_phonon_percent_of_heat_carrying_phonons_scattering": 20, "tunnelling_percent_of_conductivity": 2}, "structure": {"cell": {"a": 13.682, "b": 4.105, "c": 7.17, "beta": 99.07}, "sites": [["Ga", "2a", 0, 0, 0], ["Ga", "2a", 0.2523, 0, 0.7583], ["Al", "2a", 0.4989, 0, 0.5317], ["As", "2a", 0.0681, 0, 0.7024], ["Te", "2a", 0.311, 0, 0.4396], ["Te", "2a", 0.5772, 0, 0.2088], ["Te", "2a", 0.8075, 0, 0.9878]], "relaxed_in": "r²SCAN+rVV10", "starting_structure": "a calculated one, made by putting other elements into a structure from the Materials Project or the Crystallography Open Database and relaxing it with the learned potential PET-OMat"}, "ground_state": {"method": "r²SCAN+rVV10", "program": "dft", "energy_above_hull_meV_per_atom": 23, "magnetic_order": "none"}, "notes_on_the_results": {"notes": ["The direction of the lowest principal value lies 31° from the normal to a and b.", "The conductivity would be 30% higher without four-phonon scattering, and 3% lower in the relaxation-time approximation.", "Our own correction for the longest sound waves, which phono3py's mesh samples poorly, gives 8% of the conductivity.", "The grains' walls are taken to scatter every phonon. The conductivity in grains includes 0.06 W/(m K) of tunnelling, which was calculated again with the walls' scattering added to the modes' widths. The values by axis within one grain include tunnelling.", "By the fitted force constants, the lowest optical mode at Γ is 36 cm⁻¹, moving the atoms mostly along b, with 84% of its kinetic energy on Te (73% on Te1 and 11% on Te2); and the lowest mode of the waves that double the cell, at q = (1, 0, 1/2), is 32 cm⁻¹, moving the atoms mostly along b, with 97% of its kinetic energy on Te (94% on Te1). Under 40 cm⁻¹ the fit can be off by tens of cm⁻¹, and can hide a weak instability. A mode can be low because its atoms are heavy, so these shares needn't show which atom is held most loosely.", "A separate calculation of its harmonic spectrum, by frozen waves, found no imaginary mode at its own wavevectors.", "The remaining notes are on the crystal's structure and ground state.", "In r²SCAN+rVV10, a gap as narrow as this crystal's is often half the real one, or less."]}, "run_times": {"this_property": ["Drawing of randomly displaced supercells: 1 s on 4 vCPUs (AMD EPYC).", "r²SCAN+rVV10 single point, 210 runs: from 9 s (21 atoms, 3×3×3 k-mesh) to 56 s (35 atoms, 4×4×4 k-mesh) on 16 vCPUs, summing to 72 min.", "r²SCAN DFPT permittivity and Born charges with their ground state (7 atoms, 192 k-points, further k-points of its own for the field's response): 2.4 min on 16 vCPUs (AMD EPYC).", "phono3py and FourPhonon, phonon Boltzmann transport with three-phonon scattering and randomly sampled four-phonon processes, after a fit of force constants to given forces (7 atoms, 1,530 three-phonon q-points): 8.8 min on 16 vCPUs (AMD EPYC).", "Together these used 22 vCPU-hours."]}}